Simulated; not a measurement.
{"formula": "CsAu", "space_group": "Pm-3m", "property": "relaxed structure and ground state", "method": {"name": "SCAN", "program": "VASP 6.6.1", "in_general": "The crystal is relaxed with density functional theory in VASP, a plane-wave PAW code, using SCAN, a meta-GGA functional, with spin. DFT starts from a learned potential's guess (PET-MAD or PET-OMat) where that lies near the starting structure, and from the starting structure too where the guess goes far. A few collinear magnetic orders are tried wherever a moment survives, and the relaxation keeps the starting symmetry unless such an order lowers it. All this is at 0 K, for perfectly ordered crystals, without zero-point energy, spin–orbit coupling, a Hubbard U or long-range dispersion forces. VASP gives the energies, forces and stresses, and our own optimiser moves the atoms and the cell, with the stress corrected for the finite cutoff."}, "structure": {"cell": {"a": 4.255}, "sites": [["Cs", "1a", 0, 0, 0], ["Au", "1b", 0.5, 0.5, 0.5]], "relaxed_in": "SCAN", "starting_structure": "a measured one from the Crystallography Open Database", "before_relaxation": {"space_group": "Pm-3m", "cell": {"a": 4.258}, "sites": [["Cs", "1a", 0, 0, 0], ["Au", "1b", 0.5, 0.5, 0.5]]}}, "values": {"volume_Å3_per_atom": 38.52, "density_g_per_cm3": 7.11, "formation_energy_eV_per_atom": -0.43, "band_gap_eV": 1.56, "least_direct_gap_eV": 2.11, "magnetic_order": "none"}, "measured": ["Measured at 293 K: a = 4.258 Å (Zachwieja, Zeitschrift für anorganische und allgemeine Chemie 619, 1095, 1993; COD 1517937). The relaxed volume is 0.2% smaller."], "notes_on_the_results": {"notes": ["Relaxed CsAu: space group Pm-3m, 2 atoms in the primitive cell, 38.52 Å³ per atom, 7.11 g/cm³", "Neighbours: Cs has 8 Au at 3.69 Å and 6 Cs at 4.26 Å. Au has 8 Cs at 3.69 Å [cube].", "Formation energy: −0.430 eV per atom, from bcc Cs (space group Im-3m) and fcc Au (space group Fm-3m).", "Magnetism: no moments survive from a start with parallel spins.", "Band gap (SCAN): 1.56 eV, indirect, from R to X. The least direct gap is 2.11 eV, at R."]}, "run_times": {"this_calculation": ["VASP, SCAN single point (2 atoms, 54 k-points, spin-polarised, light settings): 38 s on 4 vCPUs (Intel Xeon).", "The learned potential PET-OMat, finite-difference Hessian to precondition DFT's relaxation, 2 runs (2 atoms): 8 to 12 s each on 4 vCPUs (AMD EPYC).", "VASP, SCAN relaxation, 2 runs (2 atoms, 3 steps): 67 s (256 k-points) and 71 s (54 k-points) on 4 vCPUs (Intel Xeon).", "VASP, SCAN single point with band energies (2 atoms, 108 k-points, bands at 53 k-points): 66 s on 4 vCPUs (Intel Xeon).", "Together these used 17 vCPU-minutes."]}}